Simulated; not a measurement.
{"formula": "LaP", "space_group": "Fm-3m", "property": "relaxed structure and ground state", "method": {"name": "r²SCAN", "program": "dft", "in_general": "The crystal is relaxed with density functional theory in a plane-wave PAW code, using r²SCAN, a meta-GGA functional, with spin. DFT starts from a learned potential's guess (PET-MAD or PET-OMat) where that lies near the starting structure, and from the starting structure too where the guess goes far. A few collinear magnetic orders are tried wherever a moment survives, and the relaxation keeps the starting symmetry unless such an order lowers it. All this is at 0 K, for perfectly ordered crystals, without zero-point energy, spin–orbit coupling, a Hubbard U or long-range dispersion forces."}, "values": {"volume_Å3_per_atom": 27.98, "density_g_per_cm3": 5.04, "formation_energy_eV_per_atom": -1.823, "cohesive_energy_eV_per_atom": 5.48, "band_gap_eV": 0.1, "least_direct_gap_eV": 0.35, "magnetic_order": "none"}, "structure": {"cell": {"a": 6.071}, "sites": [["La", "4a", 0, 0, 0], ["P", "4b", 0.5, 0.5, 0.5]], "relaxed_in": "r²SCAN", "starting_structure": "a measured one from the Crystallography Open Database", "before_relaxation": {"space_group": "Fm-3m", "cell": {"a": 6.025}, "sites": [["La", "4a", 0, 0, 0], ["P", "4b", 0.5, 0.5, 0.5]]}}, "measured": ["Measured at an unlisted temperature: a = 6.025 Å (Meng and Ren, Journal of Solid State Chemistry 95, 346, 1991; COD 1538844). The relaxed volume is 2.3% larger."], "notes_on_the_results": {"notes": ["Relaxed LaP: space group Fm-3m, 2 atoms in the primitive cell, 27.98 Å³ per atom, 5.04 g/cm³", "Neighbours: La has 6 P at 3.04 Å [LaP₆ octahedron]. P has 6 La at 3.04 Å.", "Formation energy: −1.823 eV per atom, from double hcp La (space group P6_3/mmc) and black P (space group Cmce; measured enthalpies usually start from red P or else from white P, which lies higher).", "Magnetism: no moments survive from a start with parallel spins.", "Band gap (r²SCAN): 0.10 eV, indirect, from Γ to X. The least direct gap is 0.35 eV, at X."]}, "run_times": {"this_calculation": ["r²SCAN single point, 5 runs (2 atoms): from 1 s (6×6×6 k-mesh, spin-polarised, light settings) to 3 s (6×6×6 k-mesh, spin-polarised) on 4 vCPUs, summing to 9 s.", "r²SCAN relaxation (2 atoms, 12×12×12 k-mesh, 5 steps): 18 s on 4 vCPUs (Intel Xeon).", "r²SCAN single point with band energies, 3 runs (2 atoms, 7×7×7 k-mesh): from 1 s (bands at 6 k-points) to 2 s (bands at 4 k-points) on 4 vCPUs, summing to 5 s.", "Together these used 2.1 vCPU-minutes."]}}